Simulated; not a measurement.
{"formula": "CaLa4Au5", "space_group": "P4/mmm", "property": "optical response and colour of a metal", "method": {"name": "r²SCAN", "program": "dft", "known_error": "In our tests on 21 metals, its reflectance near 633 nm missed the measured one by 4 percentage points in the median, but by 19 to 28 in copper, TiN and AuAl₂, and in an earlier test by 38 in VN."}, "notes": ["The spectrum is that of independent particles, without local fields or spin–orbit coupling. The free electrons' damping isn't calculated, but taken as 0.1 eV. The transitions between bands are smeared by 0.1 eV, and their lifetimes, which would smooth peaks and dips, are left out.", "A reflectance is a flat surface's at normal incidence, and the colour is that of its mirror reflection in daylight. They and ε are means over polarisations. The film is free-standing and has that mean ε, and the sunlight is AM1.5G. The sphere is far smaller than the wavelength, and a value for a range is a mean over photon energy. The dip is the lowest clear local minimum from 390 to 750 nm, and its place is only rough.", "r²SCAN puts the filled d bands of Au too high, so any transitions from them begin too low, in a true metal by some tenths of an eV. r²SCAN misplaces the f levels of La, so the transitions from or to them are unreliable.", "The lowest plasmon is taken as the first energy at which ε₁ rises through zero with an ε₂ under 2, or under 5 if that zero is sharp. The strongest peak of energy loss can lie far higher. Over 8 eV ε₁ often grazes zero, so the plasmon can be many eV wide, and another zero could have counted. Its energy hasn't been tested against measurement."], "values": {"unscreened_plasma_energy_of_free_electrons_eV": 4.58, "least_unscreened_plasma_energy_over_polarisations_eV": 3.78, "polarisation_of_plasmon_and_onset": "across c", "lowest_plasmon_eV": 11.65, "interband_onset_eV": null, "reflectance_percent": {"450 nm": 42, "550 nm": 67, "633 nm": 60, "650 nm": 60}, "permittivity_at_633_nm": {"ε1": -7.2, "ε2": 14}, "dip_in_reflectance": {"wavelength_nm": 390, "reflectance_percent": 23}, "interband_ε2": {"0.5 eV": 60, "0.75 eV": 41, "1 eV": 25, "1.25 eV": 18, "1.5 eV": 14, "2 eV": 14, "3 eV": 3.9, "5 eV": 8.6}, "plasmonic_quality_−ε1/ε2_at_633_nm": 0.5, "colour_CIELAB": {"L*": 84, "a*": -9, "b*": 21, "C*": 23}, "sunlight_absorbed_by_an_opaque_piece_percent": 36, "daylight_through_a_10_nm_film_percent": 40, "width_of_hyperbolic_range_eV": 0.0, "absorption_of_a_small_sphere_in_water_um2_per_um3": {"400 to 700 nm": 36, "700 to 1350 nm": 6.5}, "mean_interband_ε2_from_800_to_2500_nm": 29}, "structure": {"cell": {"a": 3.749, "c": 18.699}, "sites": [["Ca", "1a", 0, 0, 0], ["La", "2g", 0, 0, 0.1947], ["La", "2g", 0, 0, 0.3987], ["Au", "1d", 0.5, 0.5, 0.5], ["Au", "2h", 0.5, 0.5, 0.098], ["Au", "2h", 0.5, 0.5, 0.2975]], "relaxed_in": "r²SCAN", "starting_structure": "a calculated one from the Alexandria database"}, "ground_state": {"method": "r²SCAN", "program": "dft", "energy_above_hull_meV_per_atom": 60, "magnetic_order": "none"}, "notes_on_the_results": {"notes": ["The free electrons' plasma energy is 4.58 eV (4.9 across c and 3.8 along c). The plasmon is given for light polarised across c, where the crystal conducts best. That polarisation's ε₁ first rises through zero at 3.00 eV, but with an ε₂ of 4.0 that is too damped to count as a plasmon. With such a loss a zero counts only if its width is under a fifth of its energy, and this one's width is 0.98 eV. The lowest zero that is sharp, or has little loss, is the plasmon at 11.65 eV.", "Up to 8 eV, the mean ε₂ of the transitions between bands has a local peak of 9.5 at 4.7 eV. For light polarised across c, the ε₂ of the transitions between bands is already over 1 at 0.3 eV, the lowest energy that is looked at, so no onset is given. A clear window, in which it stays under 1 just above the plasmon, is looked for only where the plasmon lies under 5 eV.", "At 633 nm, depending on the polarisation, it reflects 61% across c and 59% along c, a contrast of 2 points.", "Between 0.5 and 5 eV, a small sphere of it in water absorbs with its most prominent peak at 2.69 eV, where its cross-section for each volume is 62 μm² per μm³ and ε is −2.9 + 4.3i for the polarisation that absorbs most. The sphere's plasmon needs ε₁ near −3.5 and a small ε₂.", "From 5.53 eV to 5.77 eV, ε₁ is negative for one polarisation and positive for another, and that is the widest of several such stretches. But to count as hyperbolic it has to be larger in size than ε₂ in both, and no such range is 0.05 eV wide. Within that stretch it comes nearest at 5.70 eV, where ε is 0.41 + 7.3i across c and −0.38 + 6.9i along c."]}, "run_times": {"this_property": ["r²SCAN single point with independent-particle optics (10 atoms, 256 k-points, 128-point k-mesh for the optics, 204 bands, k·p interpolation between the k-points): 2.6 min on 4 vCPUs (Intel Xeon)."]}}